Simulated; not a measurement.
{"formula": "Mn3N4", "space_group": "Pnma", "property": "altermagnetism and spin splitting", "method": {"name": "r²SCAN", "program": "The DFT code and BoltzTraP2 26.3.1", "known_error": "Its classing of a given order agreed with a second analysis for all 137 antiferromagnets in our tests, and r²SCAN overstated the largest splitting by 40% in the one metal that we set against photoemission (Yang et al., arXiv:2405.12575)."}, "notes": ["The remaining notes are on the crystal's structure and ground state.", "r²SCAN can give a metal moments that are too large, or that the real one lacks, and can choose the wrong order."], "structure": {"cell": {"a": 9.836, "b": 5.701, "c": 4.769}, "sites": [["Mn", "4a", 0, 0, 0], ["Mn", "4c", 0.0929, 0.25, 0.4203], ["Mn", "4c", 0.2629, 0.25, 0.9928], ["N", "4c", 0.0884, 0.25, 0.7992], ["N", "4c", 0.4292, 0.25, 0.243], ["N", "8d", 0.1675, 0.0066, 0.2381]], "relaxed_in": "r²SCAN", "starting_structure": "a calculated one from the Materials Project"}, "values": {"is_altermagnet": true, "largest_spin_moment_within_a_sphere_μB": 2.59, "wave_type": "d", "mean_splitting_in_the_top_1_eV_of_filled_states_eV": 0.019, "mean_splitting_in_the_bottom_1_eV_of_empty_states_eV": 0.044, "largest_splitting_in_those_filled_states_eV": 0.219, "largest_spin_polarisation_of_a_current_percent": 19, "is_clearly_below_other_sorts_of_order": true, "best_other_order_less_best_altermagnet_meV_per_magnetic_atom": 8.6}, "ground_state": {"method": "r²SCAN", "program": "dft", "energy_above_hull_meV_per_atom": 185, "magnetic_order": "antiferromagnetic"}, "notes_on_the_results": {"notes": ["In the calculated order, spins are opposed in all of the Mn1–Mn2 pairs at 2.62 Å and in all of the Mn2–Mn3 pairs at 2.64 Å. An element's sites are numbered as they come in the structure. The real crystal's pattern can be another.", "It is an altermagnet, of d-wave type. No translation or inversion takes one spin's atoms to the other's, but a twofold screw rotation does. So the two spins' bands are split, with a sign that changes across two surfaces through Γ. Of the orders that were searched, the best that isn't an altermagnet lies 8.6 meV per Mn higher. That compares the best order of each sort on the structure and k-points of the search's rougher runs, and so leaves out what each gains by relaxing. An order that alternates from cell to cell is no altermagnet. For each of the 7 distinct ways to double the cell, the one that is most like this order was also run, with no atom moved from this order's own relaxed structure. The lowest of those, which alternates across the (100) planes, lies 19 meV per Mn higher. The energy that is given for the best other order counts the lowest of the doubled cells too.", "The splittings leave out spin–orbit coupling, and are between each band and the same band of the other spin at its k-point. A mean splitting is over a mesh of 251 k-points that is skewed to keep off the planes where symmetry allows no splitting. The largest splitting found in the top 1 eV of the filled states is 0.22 eV, between −0.01 and +0.21 eV from the Fermi level, at a point near k = (0.37, 0.06, 0.14). Bands are paired in order of energy, which understates a splitting where they cross. By BoltzTraP2, at 300 K and with one relaxation time for both spins, a current is polarised by up to 19%, one way along [1 0 3] and the other way along [1 0 −3]. Here k is in the reciprocal axes of the conventional cell."]}, "run_times": {"this_property": ["r²SCAN single point with band energies (28 atoms, 336 k-points, bands at 125 k-points, spin-polarised): 1.8 min on 16 vCPUs (Intel Xeon).", "BoltzTraP2, band interpolation and Boltzmann transport for one spin (28 atoms, 8 bands, 225 irreducible k-points): 3 s on 16 vCPUs (Intel Xeon).", "r²SCAN single point, 8 runs (spin-polarised): from 50 s to 3.7 min (both of those: 56 atoms, 96 k-points) on 16 vCPUs (Intel Xeon), summing to 14 min.", "Together these used 4.1 vCPU-hours."]}}